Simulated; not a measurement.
{"property": "XPS core-level shifts at a defect", "host": "Hf₀.₅Zr₀.₅O₂ in hafnia's polar orthorhombic form, with Hf and Zr in alternate (001) planes", "formula": "HfZrO4", "space_group": "Pc", "defect": "C on a site of O next to Ta on a site of Hf", "symbol": "C_O–Ta_Hf(-3)", "charge": -3, "series": ["Core-level shifts of C in Hf₀.₅Zr₀.₅O₂ in hafnia's polar orthorhombic form, with Hf and Zr in alternate (001) planes", "Core-level shifts of Ta in Hf₀.₅Zr₀.₅O₂ in hafnia's polar orthorhombic form, with Hf and Zr in alternate (001) planes", "Core-level shifts of the host's atoms around a guest on a site of O next to Ta on a site of Hf in Hf₀.₅Zr₀.₅O₂ in hafnia's polar orthorhombic form, with Hf and Zr in alternate (001) planes"], "method": "Every value is calculated by DFT, and not measured, in the plane-wave PAW program VASP 6.6.1. The cell has 144 sites, on a lattice from r²SCAN in our DFT code, with one mean-value k-point, a cutoff of 410 eV and the PAW files C, Hf_sv_GW, O, Ta_pv and Zr_sv. The start is the lowest state of this charge in an earlier search of many sites, shapes and spins, in r²SCAN and HSE06. Its relaxation is in the meta-GGA r²SCAN, as a closed shell. That state's bonds, charges and core levels are used to choose at most three atoms, within 5.5 Å of the defect. On that structure, r²SCAN, the screened hybrid HSE06 and the GGA PBEsol give each one's binding energy as the difference of two total energies (ΔSCF), without and with a whole core hole. Its electron leaves the cell, the valence electrons relax, and the atoms and the other core electrons are held. The hole has no spin, and there is no spin–orbit coupling. Such an energy holds a constant of the PAW file, so only its shift is given, from a reference in the same supercell. Our own code aligns each cell with the perfect one by its far atoms' core levels, and takes out the potential of a charged defect's images, as Kumagai and Oba's point charges (Phys. Rev. B 89, 195205) in the crystal's calculated static permittivity. Bader charges are from critic2, with the smooth valence density summed in the whole density's basins, so they can differ from all-electron ones. The warm-ups start from neutral atoms' density, which in a charged cell draws a harmless warning from VASP's mixer (BRMIX).", "definitions": "A positive shift is to a higher binding energy. It's that between two peaks of one sample, with one Fermi level, in the limit of few defects. A defect that moves the Fermi level also moves all the peaks together, which isn't counted. A charged defect's own potential is counted, with no screening by free carriers or by a nearby defect of the other sign. The initial-state part is from the Kohn–Sham core level in the ground state, and the screening part is the rest, which is negative where the electrons screen the hole better than at the reference. The final state is the one that an SCF with a closed shell reached, and there are no satellites, widths or intensities. Few atoms lie beside a dilute defect, so a shift doesn't show that its peak could be seen. A small v is a vacancy.", "lab_check": "This method missed its lab check, whose mark was a mean miss of 25%. On 36 shifts of a host's atom with one or two known bonds changed, r²SCAN's mean miss was 0.63 eV, or 56% of the measured shifts' mean size (59% in HSE06 and 52% in PBEsol). Of the 34 that were measured at 0.3 eV or more, it gave 33 the right sign and 1 almost no shift, but it gave the smaller shift of Si–H in silicon the wrong sign. All are lines of O, C, Si, Ge or As, so no metal's line was checked, and none was measured at a lone defect in a bulk crystal. They are of the same bond at a surface, at an interface or in a film, where its strain, screening and charge differ. Our shift was too large in 13 of the 14 where our defect was charged (mostly O–H), and too small in 15 of the 22 where it was neutral. On 6 shifts between two forms of a guest, mostly in heavily doped or implanted samples, r²SCAN's mean miss was 2.55 eV (89%), with every sign right. Most of that miss is from two shifts in SiO₂ between forms of opposite charge, which it made about 2.5 times too large.", "known_error": "In our tests in r²SCAN, a cell about twice as large moved 35 shifts at 16 charged defects by a mean 0.02 eV (1.5% of their mean size) and at most 0.08, and 12 shifts at 6 neutral ones by a mean 0.04 eV (6%) and at most 0.15, at a deep defect in silicon. A cutoff of 600 eV with harder PAW files for the light elements moved 20 shifts by a mean 0.01 eV (0.7%). Like atoms' core levels in the perfect cells differ by up to 0.04 eV, and mostly by under 0.01, so a shift of under 0.1 eV means little. Searching 61 defects again, with three times the random moves, found a lower state at 7 of their 183 stable charges (4%).", "notes": ["In our test on one pair of gas molecules, the frozen core of this PAW file for Ta made the Ta 4f shift 16% larger than all-electron ΔSCF's in PySCF."], "lines": [{"line": "C 1s", "atom": "C1", "which": "the defect's own C", "neighbours_in_r²SCAN": "1 Ta at 1.98 Å, 2 Zr at 2.14 to 2.17 Å and 1 Hf at 2.20 Å", "Bader_charge_in_r²SCAN_e": -1.76, "against": "the line of C_O(-2) in the same crystal", "shift_eV": {"r²SCAN": 0.36, "HSE06": 0.34, "PBEsol": 0.36}, "agreement_between_methods": "The three methods agree on the sign. They span 0.02 eV, or 6% of their mean size.", "parts_in_r²SCAN_eV": {"initial_state": 0.38, "screening": -0.02}, "alignment_and_images_included_in_r²SCAN_eV": -0.18, "reference_sites_in_r²SCAN": [{"neighbours": "2 Hf at 2.09 to 2.15 Å, 2 Zr at 2.10 to 2.13 Å and 3 O at 2.63 to 2.64 Å", "Bader_charge_e": -1.77}]}, {"line": "Ta 4f", "atom": "Ta2", "which": "the defect's own Ta", "neighbours_in_r²SCAN": "1 C at 1.98 Å and 5 O at 2.11 to 2.27 Å", "Bader_charge_in_r²SCAN_e": 2.05, "against": "the line of Ta_Hf(+1) in the same crystal", "shift_eV": {"r²SCAN": -3.72, "HSE06": -4.07, "PBEsol": -3.3}, "agreement_between_methods": "The three methods agree on the sign. They span 0.77 eV, or 21% of their mean size.", "parts_in_r²SCAN_eV": {"initial_state": -2.99, "screening": -0.73}, "alignment_and_images_included_in_r²SCAN_eV": -0.53, "reference_sites_in_r²SCAN": [{"neighbours": "7 O at 1.93 to 2.21 Å", "Bader_charge_e": 2.94}]}, {"line": "O 1s", "atom": "O5", "which": "the O whose bonds the defect changes most, or one of several such, which is on or near a site of its own, 2.1 Å from the nearest part of the defect", "neighbours_in_r²SCAN": "1 Hf at 2.05 Å, 1 Ta at 2.13 Å, 2 Zr at 2.18 to 2.44 Å and 3 O at 2.46 to 2.56 Å", "Bader_charge_in_r²SCAN_e": -1.33, "against": "the line of O on the same kind of site in the perfect crystal", "shift_eV": {"r²SCAN": -0.31, "HSE06": -0.32, "PBEsol": -0.22}, "shift_from_the_mean_line_of_all_its_sites_eV": {"r²SCAN": -0.53, "HSE06": -0.56, "PBEsol": -0.44}, "agreement_between_methods": "The three methods agree on the sign. They span 0.10 eV, or 35% of their mean size.", "parts_in_r²SCAN_eV": {"initial_state": -0.08, "screening": -0.23}, "alignment_and_images_included_in_r²SCAN_eV": -0.44, "reference_sites_in_r²SCAN": [{"share": 0.25, "neighbours": "2 Hf at 2.12 to 2.24 Å and 2 Zr at 2.15 to 2.26 Å", "Bader_charge_e": -1.34, "shift_from_the_mean_eV": 0.21}, {"share": 0.25, "neighbours": "2 Hf at 2.13 to 2.25 Å and 2 Zr at 2.13 to 2.26 Å", "Bader_charge_e": -1.34, "shift_from_the_mean_eV": 0.23}, {"is_this_atom's": true, "share": 0.25, "neighbours": "2 Hf at 2.04 to 2.13 Å and 1 Zr at 2.17 Å", "Bader_charge_e": -1.32, "shift_from_the_mean_eV": -0.22}, {"share": 0.25, "neighbours": "2 Zr at 2.04 to 2.16 Å and 1 Hf at 2.13 Å", "Bader_charge_e": -1.32, "shift_from_the_mean_eV": -0.22}]}], "structure_in_r²SCAN": {"shape": "One C lies on a 4-fold site of O, with 1 Ta at 1.98 Å, 2 Zr at 2.14 to 2.17 Å, 1 Hf at 2.20 Å and 4 O at 2.60 to 2.74 Å. One Ta lies 0.40 Å from a 7-fold site of Hf, with 1 C at 1.98 Å and 5 O at 2.11 to 2.27 Å. Those two atoms are 1.98 Å apart. Of the host's other atoms, these have drawn together: O–Zr from 3.23 to 2.44 Å. The site of O that holds C is of kind 2 of 4, which has 2 Hf at 2.13 to 2.25 Å and 2 Zr at 2.13 to 2.26 Å in the perfect crystal.", "largest_force_eV_per_Å": 0.03, "triplet_above_the_closed_shell_at_this_structure_and_k_point_eV": 1.06, "nearest_and_most_shifted_atoms": {"columns": "atom, x, y and z (Å from the defect's middle), Bader charge (e), and initial-state shift (eV; C 1s, Hf 4f, O 1s, Ta 4f and Zr 3d) from its own site in the perfect crystal, or for one of the defect's own atoms from its reference", "rows": ["C1 0.345 -0.664 -0.648 -1.76 +0.38", "Ta2 -0.345 0.664 0.648 +2.05 -2.99", "O3 -1.621 2.189 -0.057 -1.32 -0.31", "O4 -0.300 1.545 2.590 -1.31 -0.22", "O5 0.781 2.002 -0.573 -1.33 -0.08", "Zr6 -1.040 -1.685 -1.918 +2.54 -0.94", "Zr7 1.525 0.539 -2.014 +2.53 -0.91", "O8 0.489 -0.898 1.939 -1.32 -0.40", "Hf9 1.902 -1.677 0.523 +2.52 -0.82", "O10 -2.070 -0.349 1.722 -1.34 -0.57", "O11 0.513 -0.776 -3.341 -1.34 -0.38", "O12 3.062 -0.340 -0.748 -1.36 -0.49", "O13 -2.534 -0.584 -0.855 -1.28 -0.87", "O14 1.028 -3.473 -0.109 -1.33 -0.46", "O15 -1.657 -2.833 -0.150 -1.32 -0.50", "Zr16 1.547 0.611 3.029 +2.42 -1.12", "Hf17 -3.377 -1.757 0.550 +2.64 -0.57", "O18 2.478 2.295 -2.762 -1.33 -0.59", "Zr19 -3.702 0.598 -1.998 +2.64 -0.61"]}, "references": {"C_O(-2)": "One C lies on a 4-fold site of O, with 2 Hf at 2.09 to 2.15 Å, 2 Zr at 2.10 to 2.13 Å and 3 O at 2.63 to 2.64 Å. The site of O that holds C is of kind 1 of 4, which has 2 Hf at 2.12 to 2.24 Å and 2 Zr at 2.15 to 2.26 Å in the perfect crystal.", "Ta_Hf(+1)": "One Ta lies on a 7-fold site of Hf, with 7 O at 1.93 to 2.21 Å."}, "primitive_cell_Å": ["0.0000 5.0511 0.0000", "-0.0077 0.0000 5.0781", "5.2654 0.0000 -0.0080"], "supercell_matrix": [[-2, 1, -1], [1, -2, -1], [-1, -2, 1]], "nearest_image_Å": 12.5}, "run_times": ["r²SCAN relaxation in VASP, with core levels and a triplet's single point, 3 runs (144 atoms): 993 to 1,342 s each on 16 vCPUs (AMD EPYC, Intel Xeon).", "r²SCAN relaxation of the perfect cell in VASP, with core levels (144 atoms): 748 s on 16 vCPUs (AMD EPYC).", "r²SCAN single point in VASP, and its Bader charges in critic2, 4 runs (144 atoms): 243 to 354 s each on 16 vCPUs (AMD EPYC, Intel Xeon).", "r²SCAN single points without a core hole and with each, in VASP, from a semilocal warm-up, 4 runs (144 atoms): 476 to 1,167 s each on 16 vCPUs (AMD EPYC, Intel Xeon).", "HSE06 single point without a core hole, in VASP, from a semilocal warm-up, 4 runs (144 atoms): 1,164 to 1,379 s each on 16 vCPUs (AMD EPYC, Intel Xeon).", "HSE06 single point with a core hole, in VASP, from a semilocal warm-up, 9 runs (144 atoms): 953 to 2,339 s each on 16 vCPUs (AMD EPYC, Intel Xeon).", "PBEsol single points without a core hole and with each, in VASP, from a semilocal warm-up, 4 runs (144 atoms): 320 to 916 s each on 16 vCPUs (AMD EPYC, Intel Xeon).", "PBEsol single point without a core hole, in VASP, from a semilocal warm-up (144 atoms): 122 s on 16 vCPUs (AMD EPYC)."]}